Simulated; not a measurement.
{"series": "Loss of NEtMe from Ta(NEtMe)3Z (Z doubly bound) as a radical, in the gas", "what_changes": "the ligand Z, which stays", "about": "These values are gathered from the members' own records, and the series may have further members that aren't given here. A pair of members is compared in the methods that have both. The methods disagree on it if two put it in opposite orders, each by more than any stated margin, and it's otherwise too close to tell if one is within that margin. Signs are counted likewise. A percentage is null where the mean size is within the margin. Agreement between methods doesn't show that they're right.", "quantities": [{"quantity": "the reaction's enthalpy at 298 K, in kJ/mol", "methods_and_checks": ["Single points, in Gaussian bases, on PBE0-D3(BJ) structures, with shared vibrational and spin–orbit terms. CCSD(T) is in a triple-zeta basis, with MP2's correction to quadruple zeta. A member may never have been made. The check that follows covers only the members that are marked as within it. On 30 measured transition metals' bond enthalpies (nearly all to F, Cl or methyl, and none of them to Zr or Hf), ωB97M-V is off by a mean of 18 kJ/mol (4.8%), and passes the marks that were set beforehand."], "members": [{"member": "TaO(NEtMe)3 (Z = O)", "ωB97M-V": 380.1, "PBE0-D3(BJ)": 368.9, "r²SCAN-D4": 355.1, "ωB97M(2)": 388.1, "CCSD(T)": 385.4}, {"member": "Ta(NEt)(NEtMe)3 (Z = NEt, ethylimido)", "ωB97M-V": 379.3, "PBE0-D3(BJ)": 368.1, "r²SCAN-D4": 354.0, "ωB97M(2)": 389.2}, {"member": "Ta(NtBu)(NEtMe)3 (Z = NtBu, tert-butylimido)", "ωB97M-V": 380.4, "PBE0-D3(BJ)": 368.9, "r²SCAN-D4": 354.7, "ωB97M(2)": 389.9}], "agreement": {"margin": 4.0, "all methods": {"on_each_member's_sign": {"agree": 3, "disagree": 0}, "on_each_pair's_order": {"agree": 0, "disagree": 0, "too_close_to_tell": 3}}, "PBE0-D3(BJ) against ωB97M-V": {"on_each_member's_sign": {"agree": 3, "disagree": 0}, "on_each_pair's_order": {"agree": 0, "disagree": 0, "too_close_to_tell": 3}, "mean_difference": -11.3, "mean_absolute_difference_as_percent_of_the_mean_size": 3.0, "mean_absolute_difference_in_changes_between_members_as_percent_of_their_mean_size": null}, "r²SCAN-D4 against ωB97M-V": {"on_each_member's_sign": {"agree": 3, "disagree": 0}, "on_each_pair's_order": {"agree": 0, "disagree": 0, "too_close_to_tell": 3}, "mean_difference": -25.3, "mean_absolute_difference_as_percent_of_the_mean_size": 6.7, "mean_absolute_difference_in_changes_between_members_as_percent_of_their_mean_size": null}, "ωB97M(2) against ωB97M-V": {"on_each_member's_sign": {"agree": 3, "disagree": 0}, "on_each_pair's_order": {"agree": 0, "disagree": 0, "too_close_to_tell": 3}, "mean_difference": 9.13, "mean_absolute_difference_as_percent_of_the_mean_size": 2.4, "mean_absolute_difference_in_changes_between_members_as_percent_of_their_mean_size": null}}}, {"quantity": "the length of the bond that breaks, in Å", "methods_and_checks": ["Relaxed in PBE0-D3(BJ), in the DFT code. On 33 measured gas-phase bond lengths, PBE0-D3(BJ) is off by a mean of 0.009 Å (0.5%), and passes the marks that were set beforehand."], "members": [{"member": "TaO(NEtMe)3 (Z = O)", "PBE0-D3(BJ)": 1.987}, {"member": "Ta(NEt)(NEtMe)3 (Z = NEt, ethylimido)", "PBE0-D3(BJ)": 1.997}, {"member": "Ta(NtBu)(NEtMe)3 (Z = NtBu, tert-butylimido)", "PBE0-D3(BJ)": 2.015}]}]}